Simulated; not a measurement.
{"material": "Mo(110) on Ga-ended Ti₂GaC(0001) (211 MAX structure)", "family": "metal films on conducting carbides and nitrides", "design": {"metal": "Mo(110)", "substrate": "Ti2GaC(0001):Ga"}, "interface": "Mo(110) on Ga-ended Ti₂GaC(0001) (211 MAX structure)", "metal_structure": "bcc", "model": "A clean film on a clean face, at 0 K. It is strained to a common cell with at least six of its atoms to a layer, and never to a smaller one or a multiple of that, even where the two lattices match, so it usually meets the face at many different sites. The work of adhesion is the work to part them, or twice the metal's surface energy if that is less. The contact angle follows from it by the Young–Dupré equation.", "method": "r²SCAN+rVV10 with PAW at 450 eV, in the DFT code. The learned potential PET-MAD searched for the face's reconstruction and the film's placing, and DFT relaxed the lowest that it found, with the ceramic's lower half held and the film's outer layers rigid. There is no dipole correction. Each material's crystal and surface energy, and an insulator's band edges, were calculated once beforehand, and aren't among this design's timed runs.", "check_against_measurements": {"summary": "The work of adhesion was compared with published wetting, mostly read at second hand (Samsonov 1980, Xiao 1996, Nicholas 1998, Frage 2002, and others). Nearly all is of liquid drops, whose works were divided by 0.78, the median ratio of the liquids' measured tensions to the calculated surface energies. Only six pairs on these crystals were scored, too few for a verdict. Changes between Ag, Cu, Co and Ni on TiN were 0.89 J/m² off, against 1.68 for predicting none. The one change of substrate was 2.7 J/m² off, against a single doubtful angle for Co on ZrN, so the least change is supported only for a change of metal. On TiN and TiC, Ag, Cu, Co and Sn came out 0.5 to 1.2 J/m² too high. Pairs that reacted in the laboratory or were disputed were left out, though some are allowed here, such as Co on TiC. The angle was not scored, and the height is unchecked. Those six are all on the rock salt structure. Two that were found later, Cu on Mo₂C and Ag on Ti₂SnC, were missed by 0.1 and 0.2 J/m². The second was calculated to wet fully, so its value is just twice silver's surface energy. The other structures are unchecked, as are films of Sb, Bi and compounds.", "properties": {"work of adhesion": {"bar": "missed, with an error in a change of 1.30 J/m² where at most 0.45 was allowed, on 4 independent changes where 8 were needed", "least_change_taken_as_resolved": "1.5 J/m²"}}}, "warnings": ["This face's ending names its highest atoms, or an ionic crystal's highest cation, which needn't make up its whole outer plane."], "work_of_adhesion_J_per_m2": 4.09, "work_to_part_J_per_m2": 4.09, "work_to_part_before_sides_relax_J_per_m2": 4.31, "work_to_part_by_PET_MAD_J_per_m2": 3.67, "given_back_as_sides_relax_J_per_m2": {"film": 0.06, "ceramic": 0.16}, "contact_angle_degrees": 78, "metal_surface_energy_J_per_m2": 3.37, "ceramic_surface_energy_mean_of_both_faces_J_per_m2": 2.48, "first_layer_above_highest_ceramic_atom_angstrom": 2.2, "first_layer_to_nearest_ceramic_atom": {"Mo–Ti": {"least_angstrom": 4.48, "mean_angstrom": 4.59, "film_atoms": 6, "film_atoms_near_the_least": 6, "near_means_within_angstrom": 0.35}, "Mo–C": {"least_angstrom": 5.56, "mean_angstrom": 5.71, "film_atoms": 6, "film_atoms_near_the_least": 6, "near_means_within_angstrom": 0.35}, "Mo–Ga": {"least_angstrom": 2.58, "mean_angstrom": 2.64, "film_atoms": 6, "film_atoms_near_the_least": 6, "near_means_within_angstrom": 0.35}}, "in_the_top_angstrom_of_a_cell_of_the_bare_face": "1 Ga", "area_angstrom2": 40.6, "film_principal_strains": [-0.0061, -0.0262], "angle_as_laid_between_film_shortest_in_plane_bond_and_face_shortest_repeat_degrees": 19.1, "k_mesh": [5, 3, 1], "crystals": ["Ti₂GaC is indexed in P63/mmc, with a = 3.061 Å, c = 13.313 Å, as DFT relaxed it. It started from the Materials Project's entry mp-12537, which PET-MAD relaxed first."], "structure_relaxed_by_PET_MAD": {"cell_angstrom": [[0.0, 5.302, 0.0], [-7.653, 2.651, 0.0], [0.0, 0.0, 31.158]], "elements": ["Ti", "Ti", "Ti", "Ti", "Ti", "C", "C", "C", "C", "C", "Ti", "Ti", "Ti", "Ti", "Ti", "Ga", "Ga", "Ga", "Ga", "Ga", "Ti", "Ti", "Ti", "Ti", "Ti", "C", "C", "C", "C", "C", "Ti", "Ti", "Ti", "Ti", "Ti", "Ga", "Ga", "Ga", "Ga", "Ga", "Mo", "Mo", "Mo", "Mo", "Mo", "Mo", "Mo", "Mo", "Mo", "Mo", "Mo", "Mo", "Mo", "Mo", "Mo", "Mo", "Mo", "Mo", "Mo", "Mo", "Mo", "Mo", "Mo", "Mo"], "positions_angstrom": [[-3.062, 3.534, 5.5], [-4.592, 6.185, 5.5], [-6.123, 3.534, 5.5], [-0.001, 3.534, 5.5], [-1.531, 0.883, 5.5], [-4.593, 2.651, 6.615], [-6.124, 5.302, 6.615], [-0.001, 5.302, 6.615], [-1.532, 2.651, 6.615], [-3.062, 5.302, 6.615], [-4.593, 4.418, 7.781], [-6.124, 7.07, 7.781], [-0.001, 1.767, 7.781], [-1.532, 4.418, 7.781], [-3.062, 1.767, 7.781], [-3.061, 3.535, 9.956], [-4.592, 6.186, 9.956], [-6.122, 3.535, 9.956], [0.0, 3.535, 9.956], [-1.531, 0.884, 9.956], [-4.604, 4.422, 12.144], [-6.126, 7.056, 12.15], [0.009, 1.766, 12.152], [-1.527, 4.425, 12.143], [-3.063, 1.774, 12.14], [-4.592, 2.634, 13.285], [-6.127, 5.301, 13.318], [-7.655, 7.933, 13.296], [-1.533, 2.666, 13.273], [-3.059, 5.318, 13.27], [-3.084, 3.572, 14.406], [-4.577, 6.168, 14.452], [-6.116, 3.493, 14.418], [-7.681, 6.165, 14.466], [-1.513, 0.922, 14.419], [-4.763, 4.332, 16.679], [-6.085, 7.017, 16.603], [0.219, 1.473, 16.717], [-2.215, 4.97, 16.668], [-2.398, 2.338, 16.685], [-11.014, 11.718, 18.882], [-11.055, 9.067, 18.882], [-8.515, 9.999, 19.002], [-8.45, 7.332, 18.91], [-13.597, 10.906, 18.889], [-13.609, 13.535, 18.888], [-12.336, 12.634, 21.153], [-12.324, 9.98, 21.141], [-9.788, 10.868, 21.172], [-9.792, 8.202, 21.132], [-7.222, 9.104, 21.17], [-7.221, 6.467, 21.157], [-11.055, 11.75, 23.435], [-11.055, 9.099, 23.435], [-8.504, 9.982, 23.435], [-8.504, 7.331, 23.435], [-13.606, 10.866, 23.435], [-13.606, 13.517, 23.435], [-12.33, 12.634, 25.658], [-12.33, 9.982, 25.658], [-9.779, 10.866, 25.658], [-9.779, 8.215, 25.658], [-7.228, 9.099, 25.658], [-7.228, 6.448, 25.658]]}, "structure_relaxed_by_DFT": {"cell_angstrom": [[0.0, 5.302, 0.0], [-7.653, 2.651, 0.0], [0.0, 0.0, 31.158]], "elements": ["Ti", "Ti", "Ti", "Ti", "Ti", "C", "C", "C", "C", "C", "Ti", "Ti", "Ti", "Ti", "Ti", "Ga", "Ga", "Ga", "Ga", "Ga", "Ti", "Ti", "Ti", "Ti", "Ti", "C", "C", "C", "C", "C", "Ti", "Ti", "Ti", "Ti", "Ti", "Ga", "Ga", "Ga", "Ga", "Ga", "Mo", "Mo", "Mo", "Mo", "Mo", "Mo", "Mo", "Mo", "Mo", "Mo", "Mo", "Mo", "Mo", "Mo", "Mo", "Mo", "Mo", "Mo", "Mo", "Mo", "Mo", "Mo", "Mo", "Mo"], "positions_angstrom": [[-3.062, 3.534, 5.5], [-4.592, 6.185, 5.5], [-6.123, 3.534, 5.5], [-0.001, 3.534, 5.5], [-1.531, 0.883, 5.5], [-4.593, 2.651, 6.615], [-6.124, 5.302, 6.615], [-0.001, 5.302, 6.615], [-1.532, 2.651, 6.615], [-3.062, 5.302, 6.615], [-4.593, 4.418, 7.781], [-6.124, 7.07, 7.781], [-0.001, 1.767, 7.781], [-1.532, 4.418, 7.781], [-3.062, 1.767, 7.781], [-3.061, 3.535, 9.956], [-4.592, 6.186, 9.956], [-6.122, 3.535, 9.956], [0.0, 3.535, 9.956], [-1.531, 0.884, 9.956], [-4.602, 4.429, 12.141], [-6.124, 7.054, 12.153], [0.012, 1.771, 12.152], [-1.523, 4.426, 12.141], [-3.059, 1.777, 12.136], [-4.59, 2.64, 13.276], [-6.125, 5.307, 13.322], [-7.65, 7.937, 13.295], [-1.528, 2.669, 13.272], [-3.055, 5.319, 13.262], [-3.083, 3.566, 14.395], [-4.565, 6.176, 14.45], [-6.109, 3.501, 14.417], [-7.682, 6.172, 14.478], [-1.514, 0.916, 14.407], [-4.764, 4.377, 16.659], [-6.028, 7.011, 16.599], [0.183, 1.405, 16.68], [-2.15, 4.86, 16.627], [-2.501, 2.242, 16.633], [-11.004, 11.713, 18.86], [-11.078, 9.066, 18.851], [-8.529, 10.02, 18.941], [-8.45, 7.335, 18.882], [-13.611, 10.919, 18.873], [-13.609, 13.538, 18.87], [-12.332, 12.632, 21.114], [-12.324, 9.982, 21.111], [-9.787, 10.869, 21.133], [-9.78, 8.214, 21.101], [-7.215, 9.105, 21.132], [-7.222, 6.454, 21.126], [-11.054, 11.751, 23.373], [-11.054, 9.1, 23.373], [-8.503, 9.983, 23.373], [-8.503, 7.332, 23.373], [-13.605, 10.867, 23.373], [-13.605, 13.518, 23.373], [-12.33, 12.634, 25.596], [-12.33, 9.983, 25.596], [-9.779, 10.867, 25.596], [-9.779, 8.216, 25.596], [-7.228, 9.1, 25.596], [-7.228, 6.449, 25.596]]}, "run_times": ["search of a film's placings with PET-MAD (64 atoms): 66 s on 16 vCPUs (AMD EPYC).", "r²SCAN+rVV10 relaxation of a slab, 5 runs (24 to 64 atoms): 18 to 227 s each on 16 vCPUs (AMD EPYC, Intel Xeon)."]}